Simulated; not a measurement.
{"formula": "ScZrPdPt", "space_group": "F-43m", "property": "optical response and colour of a metal", "method": {"name": "r²SCAN", "program": "dft", "known_error": "In our tests on 21 metals, its reflectance near 633 nm missed the measured one by 4 percentage points in the median, but by 19 to 28 in copper, TiN and AuAl₂, and in an earlier test by 38 in VN."}, "notes": ["The spectrum is that of independent particles, without local fields or spin–orbit coupling. The free electrons' damping isn't calculated, but taken as 0.1 eV. The transitions between bands are smeared by 0.1 eV, and their lifetimes, which would smooth peaks and dips, are left out.", "A reflectance is a flat surface's at normal incidence, and the colour is that of its mirror reflection in daylight. They and ε are means over polarisations. The film is free-standing and has that mean ε, and the sunlight is AM1.5G. The sphere is far smaller than the wavelength, and a value for a range is a mean over photon energy. The dip is the lowest clear local minimum from 390 to 750 nm, and its place is only rough.", "The lowest plasmon is taken as the first energy at which ε₁ rises through zero with an ε₂ under 2, or under 5 if that zero is sharp. The strongest peak of energy loss can lie far higher. Over 8 eV ε₁ often grazes zero, so the plasmon can be many eV wide, and another zero could have counted. Its energy hasn't been tested against measurement."], "values": {"unscreened_plasma_energy_of_free_electrons_eV": 5.25, "lowest_plasmon_eV": 12.21, "interband_onset_eV": null, "reflectance_percent": {"450 nm": 21, "550 nm": 48, "633 nm": 64, "650 nm": 64}, "permittivity_at_633_nm": {"ε1": -7.9, "ε2": 8.9}, "dip_in_reflectance": {"wavelength_nm": 440, "reflectance_percent": 20}, "interband_ε2": {"0.5 eV": 109, "0.75 eV": 36, "1 eV": 17, "1.25 eV": 12, "1.5 eV": 13, "2 eV": 7.7, "3 eV": 4.1, "5 eV": 13}, "plasmonic_quality_−ε1/ε2_at_633_nm": 0.89, "colour_CIELAB": {"L*": 76, "a*": 6, "b*": 34, "C*": 35}, "sunlight_absorbed_by_an_opaque_piece_percent": 38, "daylight_through_a_10_nm_film_percent": 54, "absorption_of_a_small_sphere_in_water_um2_per_um3": {"400 to 700 nm": 28, "700 to 1350 nm": 6.1}, "mean_interband_ε2_from_800_to_2500_nm": 29}, "structure": {"cell": {"a": 6.63}, "sites": [["Sc", "4a", 0, 0, 0], ["Zr", "4b", 0.5, 0.5, 0.5], ["Pd", "4c", 0.25, 0.25, 0.25], ["Pt", "4d", 0.75, 0.75, 0.75]], "relaxed_in": "r²SCAN", "starting_structure": "a calculated one from the Alexandria database"}, "ground_state": {"method": "r²SCAN", "program": "dft", "energy_above_hull_meV_per_atom": 91, "magnetic_order": "none"}, "notes_on_the_results": {"notes": ["The mean ε₁ first rises through zero at 2.57 eV, but with an ε₂ of 4.6 that is too damped to count as a plasmon. With such a loss a zero counts only if its width is under a fifth of its energy, and this one's width is 0.93 eV. The lowest zero that is sharp, or has little loss, is the plasmon at 12.21 eV.", "Up to 8 eV, the mean ε₂ of the transitions between bands has a local peak of 16 at 4.6 eV. It is already over 1 at 0.3 eV, the lowest energy that is looked at, so no onset is given. A clear window, in which it stays under 1 just above the plasmon, is looked for only where the plasmon lies under 5 eV.", "Between 0.5 and 5 eV, a small sphere of it in water absorbs with its most prominent peak at 2.27 eV, where its cross-section for each volume is 44 μm² per μm³ and ε is −2.7 + 5.4i. The sphere's plasmon needs ε₁ near −3.5 and a small ε₂."]}, "run_times": {"this_property": ["r²SCAN single point with independent-particle optics (4 atoms, 9×9×9 k-mesh, 73 bands, k·p interpolation between the k-points): 25 s on 4 vCPUs (AMD EPYC)."]}}